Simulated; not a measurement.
{"material": "Cd(0001) on Si₃N₄(0001) (α-silicon nitride structure)", "family": "metal films on covalent crystals", "design": {"metal": "Cd(0001)", "substrate": "alpha-Si3N4(0001)"}, "interface": "Cd(0001) on Si₃N₄(0001) (α-silicon nitride structure)", "metal_structure": "hcp", "model": "A clean film on a clean face, at 0 K. It is strained to a common cell with at least six of its atoms to a layer, and never to a smaller one or a multiple of that, even where the two lattices match, so it usually meets the face at many different sites. The work of adhesion is the work to part them, or twice the metal's surface energy if that is less. The contact angle follows from it by the Young–Dupré equation.", "method": "r²SCAN+rVV10 with PAW at 450 eV, in the DFT code. The learned potential PET-MAD searched for the face's reconstruction and the film's placing, and DFT relaxed the lowest that it found, with the ceramic's lower half held and the film's outer layers rigid. There is no dipole correction. Each material's crystal and surface energy, and an insulator's band edges, were calculated once beforehand, and aren't among this design's timed runs.", "check_against_measurements": {"summary": "This method failed its check. The work of adhesion was compared with published wetting, mostly read at second hand. Nearly all is of liquid drops, whose works were divided by 0.78, the median ratio of the liquids' measured tensions to the calculated surface energies. On 27 pairs, changes were 0.65 J/m² off, where 0.45 was allowed and predicting none gives 0.61, and the values were 0.7 J/m² too high on average, perhaps because the measured faces were oxidised. Changes of metal on one crystal were 0.44 off, against 0.70, and changes of crystal 0.92, against 0.36. The angle was not scored, and the height and the barrier are unchecked. Only six of the listed crystals were compared, and no film of Sb, Bi or a compound.", "properties": {}}, "work_of_adhesion_J_per_m2": 0.42, "work_to_part_J_per_m2": 0.42, "work_to_part_before_sides_relax_J_per_m2": 0.44, "work_to_part_by_PET_MAD_J_per_m2": 0.23, "given_back_as_sides_relax_J_per_m2": {"film": 0.01, "ceramic": 0.01}, "contact_angle_degrees": 95, "metal_surface_energy_J_per_m2": 0.46, "ceramic_surface_energy_mean_of_both_faces_J_per_m2": 2.71, "first_layer_above_highest_ceramic_atom_angstrom": 2.92, "first_layer_to_nearest_ceramic_atom": {"Cd–N": {"least_angstrom": 2.79, "mean_angstrom": 3.5, "film_atoms": 7, "film_atoms_near_the_least": 3, "near_means_within_angstrom": 0.35}, "Cd–Si": {"least_angstrom": 3.65, "mean_angstrom": 3.95, "film_atoms": 7, "film_atoms_near_the_least": 3, "near_means_within_angstrom": 0.35}}, "in_the_top_angstrom_of_a_cell_of_the_bare_face": "4 N and 3 Si", "area_angstrom2": 51.9, "film_principal_strains": [-0.0143, -0.0143], "angle_as_laid_between_film_shortest_in_plane_bond_and_face_shortest_repeat_degrees": 19.1, "k_mesh": [4, 4, 1], "electron_barrier_with_HSE06_edges_eV": 2.51, "ceramic_HSE06_gap_on_its_mesh_eV": 6.14, "barrier_range_over_the_middle_atoms_eV": 0.39, "barrier_definition": "The bulk's HSE06 conduction edge, lined up on the electrostatic potential at the slab's middle atoms, less the slab's r²SCAN+rVV10 Fermi level. The range is the span of those atoms' line-ups. That span is between single sites of a thin, relaxed slab, and isn't the mean's error. In 173 test designs the innermost atoms alone moved the mean by at most about 0.25 eV.", "bulk_HSE06_and_r2SCAN_edges_seconds_on_16_CPUs": 224, "crystals": ["Si₃N₄ is indexed in P31c, with a = 7.742 Å, c = 5.614 Å, as DFT relaxed it. It started from the Materials Project's entry mp-2245, which PET-MAD relaxed first."], "structure_relaxed_by_PET_MAD": {"cell_angstrom": [[-3.871, 6.705, 0.0], [-7.742, 0.0, 0.0], [0.0, 0.0, 32.861]], "elements": ["N", "N", "N", "Si", "Si", "Si", "N", "N", "Si", "Si", "Si", "N", "N", "N", "N", "N", "N", "Si", "Si", "Si", "N", "N", "Si", "Si", "Si", "N", "N", "N", "N", "N", "N", "Si", "Si", "Si", "N", "N", "Si", "Si", "Si", "N", "N", "N", "N", "N", "N", "Si", "Si", "Si", "N", "N", "Si", "Si", "Si", "N", "N", "N", "Cd", "Cd", "Cd", "Cd", "Cd", "Cd", "Cd", "Cd", "Cd", "Cd", "Cd", "Cd", "Cd", "Cd", "Cd", "Cd", "Cd", "Cd", "Cd", "Cd", "Cd", "Cd", "Cd", "Cd", "Cd", "Cd", "Cd", "Cd"], "positions_angstrom": [[-5.569, 2.568, 6.002], [-2.764, 0.285, 5.84], [-2.72, 3.748, 5.825], [-1.308, 0.948, 6.092], [-4.232, 3.606, 6.315], [-6.131, 0.968, 6.135], [-7.563, 0.58, 5.5], [-7.802, 4.51, 6.773], [-9.345, 3.77, 7.065], [-7.491, 6.225, 7.026], [-6.5, 3.534, 7.199], [-5.12, 4.563, 7.389], [-8.894, 2.123, 7.353], [-5.298, 0.027, 7.271], [-6.613, 2.628, 8.675], [-9.908, 4.387, 8.635], [-6.737, 6.373, 8.647], [-8.056, 1.694, 8.775], [-9.969, 6.11, 8.722], [-5.188, 5.599, 8.76], [-11.6, 6.704, 8.706], [-3.873, 2.236, 9.574], [-3.649, 0.549, 9.915], [-2.522, 3.27, 9.915], [-5.442, 2.886, 9.915], [-1.242, 2.114, 10.137], [-5.29, 0.019, 10.137], [-5.081, 4.572, 10.137], [-6.066, 2.299, 11.449], [-2.831, 0.307, 11.453], [-2.716, 4.104, 11.45], [-1.316, 1.133, 11.561], [-4.194, 5.001, 11.556], [-6.109, 0.571, 11.554], [-0.003, 0.0, 11.628], [-7.74, 4.471, 12.331], [-9.3, 3.878, 12.698], [-7.48, 6.12, 12.697], [-6.446, 3.418, 12.697], [-5.118, 4.547, 12.936], [-8.987, 2.163, 12.937], [-9.123, 6.702, 12.932], [-6.806, 2.62, 14.287], [-9.815, 4.586, 14.288], [-6.608, 6.208, 14.287], [-8.294, 1.677, 14.455], [-9.886, 6.348, 14.454], [-5.047, 5.39, 14.453], [-3.873, 6.706, 14.655], [-3.871, 2.235, 14.044], [-3.319, 0.912, 15.018], [-3.004, 3.376, 15.014], [-5.294, 2.41, 15.016], [-1.952, 1.98, 15.617], [-5.055, 0.698, 15.612], [-4.61, 4.026, 15.616], [-9.412, 4.803, 18.827], [-11.586, 6.762, 18.87], [-14.368, 5.85, 18.859], [-13.73, 8.684, 18.218], [-16.575, 7.682, 18.329], [-16.056, 10.652, 18.206], [-10.987, 9.634, 18.864], [-16.007, 6.156, 21.662], [-10.468, 8.065, 21.686], [-13.244, 7.104, 21.677], [-12.694, 9.968, 21.67], [-15.449, 9.019, 21.631], [-11.024, 5.179, 21.682], [-17.65, 10.93, 21.675], [-9.367, 4.864, 24.576], [-11.579, 6.779, 24.576], [-14.344, 5.821, 24.576], [-13.791, 8.695, 24.576], [-16.556, 7.737, 24.576], [-16.003, 10.611, 24.576], [-11.026, 9.653, 24.576], [-16.003, 6.141, 27.361], [-10.473, 8.056, 27.361], [-13.238, 7.098, 27.361], [-12.685, 9.972, 27.361], [-15.45, 9.014, 27.361], [-11.026, 5.183, 27.361], [-17.662, 10.93, 27.361]]}, "structure_relaxed_by_DFT": {"cell_angstrom": [[-3.871, 6.705, 0.0], [-7.742, 0.0, 0.0], [0.0, 0.0, 32.861]], "elements": ["N", "N", "N", "Si", "Si", "Si", "N", "N", "Si", "Si", "Si", "N", "N", "N", "N", "N", "N", "Si", "Si", "Si", "N", "N", "Si", "Si", "Si", "N", "N", "N", "N", "N", "N", "Si", "Si", "Si", "N", "N", "Si", "Si", "Si", "N", "N", "N", "N", "N", "N", "Si", "Si", "Si", "N", "N", "Si", "Si", "Si", "N", "N", "N", "Cd", "Cd", "Cd", "Cd", "Cd", "Cd", "Cd", "Cd", "Cd", "Cd", "Cd", "Cd", "Cd", "Cd", "Cd", "Cd", "Cd", "Cd", "Cd", "Cd", "Cd", "Cd", "Cd", "Cd", "Cd", "Cd", "Cd", "Cd"], "positions_angstrom": [[-5.569, 2.568, 6.002], [-2.764, 0.285, 5.84], [-2.72, 3.748, 5.825], [-1.308, 0.948, 6.092], [-4.232, 3.606, 6.315], [-6.131, 0.968, 6.135], [-7.563, 0.58, 5.5], [-7.802, 4.51, 6.773], [-9.345, 3.77, 7.065], [-7.491, 6.225, 7.026], [-6.5, 3.534, 7.199], [-5.12, 4.563, 7.389], [-8.894, 2.123, 7.353], [-5.298, 0.027, 7.271], [-6.613, 2.628, 8.675], [-9.908, 4.387, 8.635], [-6.737, 6.373, 8.647], [-8.056, 1.694, 8.775], [-9.969, 6.11, 8.722], [-5.188, 5.599, 8.76], [-11.6, 6.704, 8.706], [-3.873, 2.236, 9.574], [-3.649, 0.549, 9.915], [-2.522, 3.27, 9.915], [-5.442, 2.886, 9.915], [-1.242, 2.114, 10.137], [-5.29, 0.019, 10.137], [-5.081, 4.572, 10.137], [-6.071, 2.3, 11.44], [-2.829, 0.304, 11.442], [-2.716, 4.108, 11.44], [-1.315, 1.137, 11.566], [-4.198, 5.001, 11.562], [-6.107, 0.569, 11.56], [-0.003, 0.001, 11.609], [-7.742, 4.473, 12.319], [-9.299, 3.881, 12.701], [-7.478, 6.118, 12.701], [-6.45, 3.42, 12.701], [-5.13, 4.556, 12.921], [-8.973, 2.169, 12.922], [-9.124, 6.69, 12.919], [-6.801, 2.619, 14.272], [-9.817, 4.586, 14.271], [-6.607, 6.215, 14.27], [-8.294, 1.682, 14.457], [-9.883, 6.348, 14.457], [-5.048, 5.391, 14.455], [-3.871, 6.708, 14.597], [-3.87, 2.238, 14.066], [-3.317, 0.912, 15.033], [-3.0, 3.381, 15.032], [-5.296, 2.421, 15.032], [-1.933, 1.983, 15.572], [-5.061, 0.688, 15.57], [-4.618, 4.045, 15.571], [-9.382, 4.839, 18.564], [-11.588, 6.764, 18.649], [-14.36, 5.819, 18.59], [-13.779, 8.677, 18.359], [-16.573, 7.709, 18.388], [-16.025, 10.617, 18.354], [-11.026, 9.641, 18.568], [-16.0, 6.132, 21.348], [-10.459, 8.042, 21.37], [-13.237, 7.091, 21.385], [-12.685, 9.954, 21.341], [-15.444, 8.998, 21.364], [-11.026, 5.159, 21.381], [-17.651, 10.912, 21.341], [-9.37, 4.854, 24.118], [-11.582, 6.77, 24.118], [-14.347, 5.812, 24.118], [-13.794, 8.686, 24.118], [-16.559, 7.728, 24.118], [-16.006, 10.601, 24.118], [-11.029, 9.644, 24.118], [-16.006, 6.132, 26.904], [-10.476, 8.047, 26.904], [-13.241, 7.089, 26.904], [-12.688, 9.963, 26.904], [-15.453, 9.005, 26.904], [-11.029, 5.174, 26.904], [-17.665, 10.921, 26.904]]}, "run_times": ["search of a film's placings with PET-MAD (84 atoms): 49 s on 16 vCPUs (AMD EPYC).", "r²SCAN+rVV10 relaxation of a slab, 5 runs (28 to 84 atoms): 60 to 335 s each on 16 vCPUs (AMD EPYC, Intel Xeon).", "r²SCAN+rVV10 levels of a slab (84 atoms): 123 s on 16 vCPUs (Intel Xeon)."]}